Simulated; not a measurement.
{"what": "The passage of one Pb atom through monolayer 1H-MoS₂ with a vacancy of one Mo and all its six S neighbours.", "series": ["Metals through monolayer 1H-MoS₂ with a vacancy of one Mo and all its six S neighbours (the metal changes)", "Pb through openings in monolayer 1H-MoS₂ (the opening changes)"], "method": "Plane-wave PAW DFT in our DFT code, with a smooth cutoff about 450 eV, Gaussian smearing of 0.01 eV, a dipole correction and a search for lower electronic states at each minimum and top. Structures, and every value that names no other method, are from r²SCAN+rVV10 on Γ alone, at its own lattice constant. The values of HSE06+rVV10, rev-vdW-DF2, RPBE are single points at those structures, and not their own minima or saddles. HSE06's rVV10 has our DFT code's own fitted damping. RPBE has no dispersion. Each value under energies includes the change that r²SCAN+rVV10 gave on a Γ-centred 3×3 k-mesh. The periodic cell is neutral, with one guest, and the sheet free-standing, with no substrate, metal film or field. Energies are static, with no zero-point or thermal terms, and with collinear spin and no spin–orbit coupling.", "search": "The learned potential PET-MAD-S 1.6 proposed the structures: it dropped the atom on up to ten spots of each face (or of one, where they're alike) and put it at 16 random places in the sheet, all within 3.8 Å of the defect's middle. The minima and tops given here were then relaxed in r²SCAN+rVV10, with every atom free and the cell fixed, the tops by a climbing elastic band. The atom was also dropped into the widest channel in r²SCAN+rVV10 itself. The path is the lowest over all those hops, which may be joined through copies by symmetry. Hops that looked far lower than the highest weren't climbed. No path was tried on which the atom stays behind in place of one of the sheet's, so a lower route may exist.", "lab_check": "The barriers are unchecked, as we found no measured one for a metal's passage through a known opening. Against related measurements, mostly on supported sheets or bulk crystals, r²SCAN+rVV10 missed two of our marks. Taking a top under the free atom's energy plus 0.3 eV as passable, it gave 4 of 5 reported outcomes (3 of them inferred with DFT's help), but not the only one that was blocked, Au at bilayer silica. For K on graphene it gave a binding 46% (0.46 eV) stronger, and a height just over 7% lower, than those on graphite, against marks of 25% and 7%. It met our marks on 6 bond lengths in graphene's holes (1.2% off on average; 4 are EXAFS fits of N-doped carbon powders) and on adatoms' sites and magnetism (5 of 6 right, but not Co's site).", "known_errors": "The search can miss a lower path or minimum. A second one, with other random starts and twice the effort, moved 5 of 58 random cases' barriers by over 0.1 eV: one down by 0.4 eV (53%), and four up by 8 to 14%. Another learned potential led DFT to a barrier over 0.1 eV lower in 2 of 27 (by 4 to 5%), and to such a deeper minimum in 1 of 28 (by 7% of its binding). Cells about twice as large moved 10 barriers by 0.05 eV on average (1.5% of their mean, but 45% of the smallest), and their binding energies by up to 7%, though the cases that depend most on the k-mesh weren't among them. In 4 cases VASP, on the same structures, differed by up to 0.02 eV in the barrier (at most 8%) and up to 0.13 eV in the binding energy (29% of that one).", "definitions": "A minimum counts if the guest has pulled none of the sheet's atoms from its place and lies within 4.6 Å of the defect's axis, or else only where no other was found. A landing is the lowest such one that an atom dropped from that side relaxed into, which can lie within the sheet, or at which the proposed paths stopped at over 2.1 Å from the middle on that side, if the way from there has the same top. A barrier is the path's top over that landing, so it leaves out the energy to get away again afterwards. The binding energy is the free atom's and the empty sheet's, less that of the deepest minimum that counts, which needn't lie on the path. A height is over the sheet's middle plane, as that lies about the atom. The solid metal is fcc Pb.", "empty_sheet": {"cell": "Mo26S48", "unstrained_lattice_constant_A": 3.172, "faces_are_alike": true, "widest_straight_channel_radius_to_the_nuclei_A": 3.09, "cell_moment_muB": {"r²SCAN+rVV10": 6.0, "HSE06+rVV10": 6.0, "rev-vdW-DF2": 6.0, "RPBE": 6.0}, "highest_filled_and_lowest_empty_level_from_the_upper_vacuum_eV": {"r²SCAN+rVV10": [-5.71, -5.42], "HSE06+rVV10": [-6.04, -5.33]}, "about": "This is the lowest form that was found from starts near the plain cut. One whose atoms have hopped to other sites could be lower.", "largest_move_as_the_opening_relaxed_A": 0.31}, "free_atom_moment_muB": {"r²SCAN+rVV10": 2.0, "HSE06+rVV10": 2.0, "rev-vdW-DF2": 2.0, "RPBE": 2.0}, "outcome": "From above the atom relaxes as far as it does from below, so no barrier was found on the way in. What holds it back is the depth of its minimum. In r²SCAN+rVV10 the opening holds the atom 5.7 eV more tightly than the perfect sheet does, so getting away costs more than passing.", "energies": {"barrier_from_above_eV": {"r²SCAN+rVV10": 0.0}, "binding_energy_eV": {"r²SCAN+rVV10": 6.85, "HSE06+rVV10": 7.14, "rev-vdW-DF2": 6.88, "RPBE": 5.91}, "deepest_minimum_over_the_solid_metal_eV": {"r²SCAN+rVV10": -3.75}, "deepest_minimum_over_an_adatom_on_the_perfect_sheet_eV": {"r²SCAN+rVV10": -5.74, "HSE06+rVV10": -6.03, "rev-vdW-DF2": -5.72, "RPBE": -5.31}}, "agreement": {"binding_energy": "The 4 functionals span 1.23 eV (18% of r²SCAN+rVV10's value), and agree on the sign."}, "landing_from_above": {"height_A": 0.01, "nearest_neighbours_A": {"Mo": [3.02, 3.02, 3.02, 3.02, 3.02, 3.02]}, "guest_hirshfeld_moment_muB": 0.01, "guest_bader_charge_e": -0.25, "largest_move_of_a_sheet_atom_A": 0.16, "cell_moment_muB": {"r²SCAN+rVV10": 2.0, "HSE06+rVV10": 2.0, "rev-vdW-DF2": 2.0, "RPBE": 2.0}, "highest_filled_and_lowest_empty_level_from_the_upper_vacuum_eV": {"r²SCAN+rVV10": [-5.9, -5.33], "HSE06+rVV10": [-6.19, -5.2]}}, "structures": {"about": "Cartesian positions in Å, from r²SCAN+rVV10, of the guest and of 24 of the sheet's atoms about its way.", "cell": [[14.276, 8.242, 0.0], [-14.276, 8.242, 0.0], [0.0, 0.0, 17.0]], "empty": ["Mo 3.09 -0.19 0.00", "S 4.68 -0.92 1.57", "S 4.68 -0.92 -1.57", "S -2.93 1.67 1.52", "S -2.93 1.67 -1.52", "Mo -1.41 2.75 0.00", "S -1.55 4.52 1.56", "S -1.55 4.52 -1.56", "Mo 1.41 2.75 0.00", "S 2.93 1.67 1.52", "S 2.93 1.67 -1.52", "S 1.55 4.52 1.56", "S 1.55 4.52 -1.56", "Mo -1.73 -2.60 0.00", "S 0.00 -3.36 1.51", "S 0.00 -3.36 -1.51", "Mo 1.73 -2.60 0.00", "S 3.16 -3.60 1.57", "S 3.16 -3.60 -1.57", "S -3.16 -3.60 1.57", "S -3.16 -3.60 -1.57", "S -4.68 -0.92 1.57", "S -4.68 -0.92 -1.56", "Mo -3.09 -0.19 0.00"], "landing_from_above": ["Pb 0.00 0.00 0.01", "Mo 3.02 -0.07 0.00", "S 4.63 -0.89 1.55", "S 4.63 -0.89 -1.55", "S -3.02 1.74 1.55", "S -3.02 1.74 -1.55", "Mo -1.45 2.65 0.00", "S -1.55 4.45 1.55", "S -1.55 4.45 -1.55", "Mo 1.45 2.65 0.00", "S 3.02 1.74 1.55", "S 3.02 1.74 -1.55", "S 1.55 4.45 1.55", "S 1.55 4.45 -1.55", "Mo -1.57 -2.58 0.00", "S 0.00 -3.49 1.55", "S 0.00 -3.48 -1.55", "Mo 1.57 -2.58 0.00", "S 3.08 -3.57 1.55", "S 3.08 -3.57 -1.55", "S -3.08 -3.57 1.55", "S -3.08 -3.57 -1.55", "S -4.63 -0.89 1.55", "S -4.63 -0.89 -1.55", "Mo -3.02 -0.07 0.00"]}, "run_times": ["relaxation with r²SCAN+rVV10 in our DFT code (3 atoms): 6 s on 8 vCPUs (AMD EPYC).", "starting structures, relaxed by the learned potential PET-MAD-S 1.6 (74 atoms): 49 s on 4 vCPUs (AMD EPYC).", "r²SCAN+rVV10 relaxations in our DFT code, with searches for lower electronic states, 22 runs (74 to 75 atoms): 299 to 1,547 s each on 16 vCPUs (AMD EPYC, AMD EPYC 9755, Intel Xeon).", "a search for resting places and paths, by the learned potential PET-MAD-S 1.6 (75 atoms): 118 s on 8 vCPUs (Intel Xeon).", "single points in our DFT code, with searches for lower electronic states, by r²SCAN+rVV10, rev-vdW-DF2, RPBE, 3 runs (1 to 75 atoms): 247 to 1,201 s each on 16 vCPUs (AMD EPYC).", "HSE06+rVV10 single point in our DFT code, started from r²SCAN+rVV10's, with searches for lower electronic states (75 atoms): 60 s on one H100.", "HSE06+rVV10 single point in our DFT code, started from r²SCAN+rVV10's, with searches for lower electronic states, 2 runs (1 to 74 atoms): 20 to 161 s each on one H200.", "r²SCAN+rVV10 relaxation of the solid metal in our DFT code (1 atoms): 16 s on 8 vCPUs (AMD EPYC)."]}